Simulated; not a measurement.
{"formula": "Sc2Zn16Ga", "space_group": "R3m", "property": "Bader charges", "method": {"name": "r²SCAN, with Bader's analysis of the density", "program": "our DFT code", "known_error": "In our tests on over 100 crystals, our DFT code's and VASP's mean charges of an element differed by 0.01 e in the median, and by about 0.3 e at most, in perchlorates, where our DFT code's match a calculation with all the electrons."}, "notes": ["Sites are numbered by element in the order of the structure's list, and are given only where an element's atoms differ by 0.05 e or more.", "A Bader charge is not an oxidation state: in a salt it's usually smaller, and in an alloy it also counts how the atoms share the space.", "Our own script averages the atoms' charges, and gives any maximum of the density on a bond between two like atoms of a non-metal or metalloid to those atoms.", "Electrons between the atoms, as in an electride, count as an atom's unless the density has a maximum there."], "values": {"mean_charges_e": {"Sc": 1.52, "Zn": -0.17, "Ga": -0.31}, "charges_of_unlike_sites_e": {"Zn1": -0.11, "Zn2": -0.2, "Zn3": -0.14, "Zn4": -0.19, "Zn5": -0.18}, "mean_basin_volumes_Å3": {"Sc": 12.8, "Zn": 15.1, "Ga": 17.7}}, "structure": {"cell": {"a": 8.777, "c": 12.814}, "sites": [["Sc", "3a", 0, 0, 0], ["Sc", "3a", 0, 0, 0.3373], ["Zn", "3a", 0, 0, 0.5708], ["Zn", "9b", 0.1623, 0.8377, 0.1559], ["Zn", "9b", 0.1644, 0.8356, 0.5017], ["Zn", "9b", 0.174, 0.826, 0.8476], ["Zn", "18c", 0, 0.3074, 0.6682], ["Ga", "3a", 0, 0, 0.7706]], "relaxed_in": "r²SCAN", "starting_structure": "a calculated one from the Alexandria database"}, "ground_state": {"method": "r²SCAN", "program": "our DFT code", "energy_above_hull_meV_per_atom": 7, "magnetic_order": "none"}, "run_times": {"this_property": ["Our DFT code, r²SCAN single point with Bader charges (19 atoms, 400 k-points): 29 s on 16 vCPUs (AMD EPYC)."]}}